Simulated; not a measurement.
{"formula": "ZrNb3S6", "space_group": "P6_322", "property": "electric field gradients and quadrupole couplings", "method": {"name": "r²SCAN", "program": "dft", "known_error": "These runs use the DFT code's usual PAW data, as the ground state did."}, "notes": ["The gradients are for atoms at rest. Vzz is the tensor's principal value of largest size. A coupling is the size of eQVzz/h, for the isotope's tabulated quadrupole moment Q (Stone, IAEA, INDC(NDS)-0833, 2021). A site's number counts its element's sites in the structure's order.", "The remaining notes are on the crystal's structure and ground state.", "r²SCAN can give a metal moments that are too large, or that the real one lacks, and can choose the wrong order."], "caution": "Some of these results are doubtful; see the notes after them.", "structure": {"cell": {"a": 5.808, "c": 13.135}, "sites": [["Zr", "2c", "1/3", "2/3", 0.25], ["Nb", "2a", 0, 0, 0], ["Nb", "4f", "1/3", "2/3", 0.5012], ["S", "12i", 0.0007, 0.3323, 0.88]], "relaxed_in": "r²SCAN", "starting_structure": "a calculated one from the Open Quantum Materials Database"}, "values": {"sites": {"Zr": {"Vzz_1e21_V_per_m2": -7.64, "asymmetry": 0.68, "isotope": "91Zr", "quadrupole_coupling_size_MHz": 32.5, "highest_NQR_line_MHz": 9.07}, "Nb1": {"Vzz_1e21_V_per_m2": -3.64, "asymmetry": 0.03, "Vzz_axis": "at 47° to its shortest bond (to S)", "isotope": "93Nb", "quadrupole_coupling_size_MHz": 28.2, "highest_NQR_line_MHz": 4.7}, "Nb2": {"Vzz_1e21_V_per_m2": -4.02, "asymmetry": 0.14, "Vzz_axis": "along c", "isotope": "93Nb", "quadrupole_coupling_size_MHz": 31.1, "highest_NQR_line_MHz": 5.17}, "S": {"Vzz_1e21_V_per_m2": 1.97, "asymmetry": 0.48, "isotope": "33S", "quadrupole_coupling_size_MHz": 3.3, "highest_NQR_line_MHz": 1.72}}}, "ground_state": {"method": "r²SCAN", "program": "dft", "energy_above_hull_meV_per_atom": 7, "magnetic_order": "ferromagnetic", "kind_of_order_is_decided_in_this_method": false}, "notes_on_the_results": {"notes": ["At Zr and S, a coarser mesh of k-points may change the gradient by up to a quarter, or by 0.04 × 10²¹ V/m² where it is small.", "The gradients are those of the magnetic state, whose order, uneven filling of the orbitals or slight distortion can give a site a gradient or an asymmetry that the structure's symmetry forbids. Where it makes a site's atoms differ, the largest is given. Vzz runs from +1.86 to +1.97 at S. An NQR line leaves out the hyperfine field of that order, which would split it.", "The remaining notes are on the crystal's structure and ground state.", "The magnetic order is undecided, since the lowest states are too close to rank with confidence.", "The ground state's bands, in r²SCAN, touch or overlap only slightly, and that functional can close a real gap."]}, "run_times": {"this_property": ["r²SCAN single point with electric field gradients (20 atoms, 605 k-points, spin-polarised): 2.8 min on 16 vCPUs (Intel Xeon).", "r²SCAN single point with electric field gradients on a coarser k-mesh as a check (20 atoms, 240 k-points, spin-polarised): 11 min on 4 vCPUs (Intel Xeon).", "Together these used 87 vCPU-minutes."]}}